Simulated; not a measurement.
{"formula": "Zr2Ni2AlBi", "space_group": "I-42d", "property": "phonon spectrum", "method": {"name": "harmonic phonons by finite displacements in r²SCAN", "program": "The DFT code for the forces and phonopy 4.13 for the interpolation, with our own scripts for the force constants and sums", "known_error": "In our tests of r²SCAN on insulators without moments, the highest optical frequency at Γ, without any longitudinal shift, was typically 1.3% from the measured one (91 crystals) and the entropy at 298 K 1.2% (62), with nine in ten within about 6 and 4%, but one soft polar mode was 30% too low."}, "notes": ["The force constants are from frozen waves at 4 distinct wavevectors, on a superlattice that is at least 12 Å across.", "The LO–TO splitting is from Born charges and ε∞ found by perturbation theory with r²SCAN.", "The sums over the modes are given whether or not the crystal survives to each temperature, and leave out anharmonicity and thermal expansion.", "An instability between the calculated wavevectors could be missed, as could a weak one to a uniform strain.", "The Debye temperature is that of a Debye spectrum with the same mean frequency, and can lie far from the usual one, which rests on the sound waves.", "The dispersion's lines are in the reciprocal axes of the conventional cell, and run from Γ up to the wave that doubles the primitive cell. A point with * is interpolated, which is least sure for the lowest branches, and can make a real mode imaginary. At ζ = 0 the longitudinal modes have their shift for that direction.", "Wavevectors q are in the reciprocal axes of the conventional cell.", "The vibrations are calculated without spin–orbit coupling, which can shift them with such heavy atoms.", "The remaining notes are on the crystal's structure and ground state.", "In an intermetallic compound, boride, carbide or silicide of a transition metal, the gap in r²SCAN can be too wide as well as too narrow."], "structure": {"cell": {"a": 6.09, "c": 12.172}, "sites": [["Zr", "8c", 0, 0, 0.2425], ["Ni", "8d", 0.2361, 0.25, 0.125], ["Al", "4a", 0, 0, 0], ["Bi", "4b", 0, 0, 0.5]], "relaxed_in": "r²SCAN", "starting_structure": "a calculated one from the Open Quantum Materials Database"}, "values": {"has_imaginary_modes": false, "highest_frequency_cm-1": 325, "optical_frequencies_at_gamma_cm-1": [82, 84, 84, 106, 106, 129, 129, 133, 165, 165, 168, 175, 178, 178, 178, 193, 201, 204, 205, 205, 215, 226, 226, 230, 236, 236, 236, 287, 287, 296, 296, 309, 325], "frequencies_at_zone_boundary_cm-1": {"q = (0, 0, 1)": [64, 64, 69, 69, 96, 96, 109, 109, 117, 117, 142, 142, 157, 157, 164, 164, 193, 193, 193, 193, 197, 197, 221, 221, 228, 228, 236, 236, 247, 247, 284, 284, 299, 299, 317, 317], "q = (1/2, 0, 1/2)": [71, 75, 81, 88, 102, 111, 117, 117, 120, 137, 146, 148, 157, 158, 178, 179, 182, 186, 192, 193, 201, 204, 214, 219, 223, 224, 228, 235, 239, 243, 276, 287, 289, 299, 312, 320], "q = (1/2, 1/2, 0)": [84, 84, 106, 106, 108, 108, 131, 131, 143, 143, 150, 150, 158, 158, 170, 170, 191, 191, 196, 196, 203, 203, 217, 217, 220, 220, 230, 230, 236, 236, 280, 280, 281, 281, 318, 318]}, "dispersion_cm-1": {"(ζ, 0, 0)": {"ζ = 0": [0, 0, 0, 82, 84, 84, 105, 105, 129, 129, 133, 165, 167, 168, 175, 178, 178, 179, 193, 201, 204, 205, 207, 215, 226, 230, 230, 236, 236, 252, 287, 288, 296, 300, 309, 325], "ζ = 1/2*": [68, 69, 78, 90, 102, 110, 113, 120, 131, 137, 142, 149, 156, 166, 176, 177, 181, 189, 191, 197, 197, 202, 215, 218, 221, 224, 228, 235, 241, 242, 276, 287, 289, 299, 312, 320], "ζ = 1": [64, 64, 69, 69, 96, 96, 109, 109, 117, 117, 142, 142, 157, 157, 164, 164, 193, 193, 193, 193, 197, 197, 221, 221, 228, 228, 236, 236, 247, 247, 284, 284, 299, 299, 317, 317]}, "(ζ, ζ, 0)": {"ζ = 0": [0, 0, 0, 82, 84, 84, 105, 105, 129, 129, 133, 165, 167, 168, 175, 178, 178, 179, 193, 201, 204, 205, 207, 215, 226, 230, 230, 236, 236, 252, 287, 288, 296, 300, 309, 325], "ζ = 1/4*": [53, 61, 84, 92, 99, 100, 118, 120, 133, 139, 140, 152, 156, 168, 169, 175, 188, 189, 193, 196, 200, 207, 213, 215, 219, 226, 226, 236, 236, 247, 283, 283, 292, 293, 312, 322], "ζ = 1/2": [84, 84, 106, 106, 108, 108, 131, 131, 143, 143, 150, 150, 158, 158, 170, 170, 191, 191, 196, 196, 203, 203, 217, 217, 220, 220, 230, 230, 236, 236, 280, 280, 281, 281, 318, 318]}, "(0, 0, ζ)": {"ζ = 0": [0, 0, 0, 82, 84, 84, 105, 105, 129, 129, 134, 165, 165, 168, 175, 178, 178, 178, 193, 204, 205, 205, 210, 215, 226, 226, 230, 236, 236, 255, 287, 287, 296, 296, 310, 325], "ζ = 1/2*": [38, 38, 71, 80, 80, 93, 107, 107, 123, 123, 123, 152, 164, 164, 170, 174, 185, 185, 189, 202, 202, 204, 215, 220, 227, 227, 236, 236, 236, 253, 286, 286, 298, 298, 312, 323], "ζ = 1": [64, 64, 69, 69, 96, 96, 109, 109, 117, 117, 142, 142, 157, 157, 164, 164, 193, 193, 193, 193, 197, 197, 221, 221, 228, 228, 236, 236, 247, 247, 284, 284, 299, 299, 317, 317]}}, "density_of_states": {"bin_width_cm-1": 20, "percent_of_modes": [0, 0, 1, 3, 8, 7, 8, 8, 9, 12, 11, 14, 3, 2, 9, 4, 1]}, "mean_frequency_cm-1": 187, "mean_frequency_by_element_cm-1": {"Zr": 173, "Ni": 195, "Al": 277, "Bi": 112}, "debye_temperature_of_the_mean_frequency_K": 360, "widest_gap_cm-1": 21, "branch_groups": [{"branches": 30, "range_cm-1": [0, 255], "kinetic_energy_percent": {"Ni": 39, "Zr": 38, "Bi": 20}}, {"branches": 4, "range_cm-1": [276, 300], "kinetic_energy_percent": {"Al": 85}}, {"branches": 2, "range_cm-1": [309, 325], "kinetic_energy_percent": {"Al": 86, "Zr": 11}}], "zero_point_energy_meV_per_atom": 34.9, "vibrational_free_energy_meV_per_atom": {"50 K": 35, "100 K": 32, "200 K": 16, "298 K": -11, "600 K": -135, "1000 K": -359}, "vibrational_entropy_J_per_K_mol_atoms": {"50 K": 2.2, "100 K": 8.9, "200 K": 21.5, "298 K": 30.4, "600 K": 47.2, "1000 K": 59.8}, "isochoric_heat_capacity_J_per_K_mol_atoms": {"50 K": 5.4, "100 K": 14.3, "200 K": 21.2, "298 K": 23.1, "600 K": 24.5, "1000 K": 24.8}, "isochoric_specific_heat_at_298_K_J_per_g_K": 0.259, "mean_on_site_force_constant_N_per_m": {"Zr": 176, "Ni": 138, "Al": 127, "Bi": 179}, "rms_displacement_along_one_axis_at_298_K_Å": {"Zr": 0.066, "Ni": 0.07, "Al": 0.074, "Bi": 0.065}, "rms_displacement_along_one_axis_at_0_K_Å": {"Zr": 0.035, "Ni": 0.04, "Al": 0.049, "Bi": 0.029}, "rms_displacement_by_axis_at_298_K_Å": {"Zr": {"c": 0.065, "perpendicular to c": 0.066}, "Ni": {"c": 0.07, "perpendicular to c": 0.069}, "Al": {"c": 0.072, "perpendicular to c": 0.076}, "Bi": {"c": 0.067, "perpendicular to c": 0.064}}}, "ground_state": {"method": "r²SCAN", "program": "dft", "energy_above_hull_meV_per_atom": 0, "magnetic_order": "none"}, "notes_on_the_results": {"notes": ["The optical frequencies at Γ are without the shift of the longitudinal modes, which takes none above the highest.", "The zone's boundary is listed only where a wave doubles the cell. The softest mode there has 66% of its kinetic energy on Bi, 23% on Zr and 11% on Ni, and moves the atoms mostly perpendicular to c. Bi moves furthest."]}, "run_times": {"this_property": ["r²SCAN single point (12 atoms, 256 k-points): 33 s on 4 vCPUs (AMD EPYC).", "r²SCAN single point, 45 runs: from 20 s (12 atoms, 256 k-points) to 2.1 min (24 atoms, 128 k-points) on 16 vCPUs, summing to 41 min.", "r²SCAN DFPT permittivity and Born charges with their ground state (12 atoms, 200 k-points, further k-points of its own for the field's response): 69 s on 16 vCPUs (AMD EPYC).", "phonopy, phonon spectrum and thermal properties from given force constants (12 atoms): 3 s on 4 vCPUs (AMD EPYC).", "phonopy, phonon density of states from given force constants (12 atoms): 2 s on 4 vCPUs (AMD EPYC).", "phonopy, phonon dispersion from given force constants (12 atoms): 2 s on 4 vCPUs (AMD EPYC).", "Together these used 11 vCPU-hours."]}}